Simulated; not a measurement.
{"reaction": "[Pd(OH)₂(H₂O)₄]²⁺ + 2 H⁺ + 2 e⁻ ⇌ [Pd(H₂O)₄]²⁺ + 2 H₂O", "what": "Reduction of Pd(IV) with only water's ligands, at a net charge of +2, to Pd(II), with a proton for each electron", "about": "An equilibrium in water at 25 °C and infinite dilution, of the sort that decides what wet etches, cleans and polishes dissolve and keep in solution. A complex here has one central atom, and is given in its lowest form found, with whatever number of bound waters that has. Ions and ligands are crossed to fill series, so many of these species would really precipitate, polymerise or react further, or form too slowly to be seen, and none of that is considered.", "series": ["Reduction of M(IV) with only water's ligands, at a net charge of +2, to M(II), with a proton for each electron", "Reduction of Pd(IV) with only water's ligands, at a net charge of q, to Pd(II), with a proton for each electron"], "method": {"solvent": "There are two models of the water, both inside a continuum. The fuller one gives each solute 12 explicit outer waters, beyond any that are bound to its centre. The other has no outer waters. The continuum has no hydrogen bonds, and hydrates small or highly charged ions too weakly, so without outer waters a reaction that neutralises charge is often too favourable by many powers of ten.", "structures": "The learned potential OrbMol-v2, with a cheap continuum and corrections from DFT, searched the number of bound waters, the donors, the protons' places, the shape and the conformation. The lowest forms were then relaxed in B3LYP-D4 by PySCF, in C-PCM water with SMD's radii, with def2-SVP on H to F, def2-TZVP on heavier atoms (less the main groups' f functions), and diffuse functions on N, chalcogens and halogens. They were ranked by their free energy in ωB97M-V, the main method, less 8 kJ/mol for each bound water, which is our estimate of its gain from outer waters. The lowest was given outer waters, as were any close second and any likely form with one or two more bound waters, which may last only among outer ones. The lowest of those was then taken, by that method and the potential's vibrations, or by DFT's own where those were in doubt. It's used in every method. The model with no outer waters uses the form from which that cluster was begun, which needn't be its own lowest. Except under its clusters, a species is described below as it is with no outer waters.", "outer_waters": "The learned potential searched about 250 arrangements of the outer waters on that form, and B3LYP-D4 relaxed the whole of the likeliest cluster in which the solute keeps its protons and ligands. Its vibrations are from one-sided differences of DFT's forces, less the potential's estimate of their anharmonic error. A solute X has the chemical potential of X(H₂O)₁₂, less that of (H₂O)₁₂ at a twelfth of the liquid's concentration. One minimum so stands for the liquid's many arrangements. Bound waters may come off as it relaxes, which leaves more than 12 outer ones, and those further ones are subtracted at water's own chemical potential. The solute's conformation isn't searched again among the waters, so it may keep an inner hydrogen bond that they would really open. A free ligand, or an ion with only water's ligands, usually has the mean of two or three independent searches. Any CCSD(T) value with outer waters is ωB97M-V's, plus what CCSD(T) changes in the reaction without them, in which each proton is for this counted as H₃O⁺ less H₂O. There is none if a species has another form among the waters.", "free_energies": "All methods share the terms for nuclear motion: a rigid rotor with B3LYP-D4's unscaled harmonic vibrations, from differences of its forces, with Grimme's free-rotor entropy for modes under about 100 cm⁻¹. Small imaginary wavenumbers, which waters' nearly free turns often give, count as real. The terms include the spin's multiplicity and the symmetry number, which for a complex and its clusters is that of its donors on the nearest ideal polyhedron, halved if it's chiral and its ligand isn't. A linear complex has the whole molecule's, if that is larger. Other forms, conformers and orbital degeneracy aren't counted. Solutes are at 1 mol/L, and water is the pure liquid.", "energies": "Final energies are single points by PySCF, in the def2-TZVPD basis with density fitting, in SMD's continuum of water at 25 °C, with SMD18's radii for Br and I and at least 2 Å for each metal. Elements past Kr have def2's scalar-relativistic core potentials, and there is no other relativity, no spin–orbit coupling and no counterpoise correction. The second continuum is C-PCM, with 1.2 times the van der Waals radii (1.32 Å for H, and at least 2.4 Å for metals) and no surface tensions. The values in a vacuum are on the same structures. There most ions with two or more negative charges don't bind their last electrons, which only the basis holds in. CCSD(T) is a composite estimate of its basis limit in a vacuum, with ωB97M-V's solvation energy added: Hartree–Fock in quadruple zeta, MP2's correlation extrapolated from triple and quadruple zeta (both by PySCF), and Psi4's DLPNO-CCSD(T) less its local MP2 in triple zeta, with its normal cut-offs, but for a tight one on pairs and looser ones on triples. The bases are jun-cc-pV(n+d)Z for H, B to F and Al to Cl, cc-pwCVnZ for the d block, and aug-cc-pwCVnZ less its highest diffuse shell for the heavier p block, with core potentials from Cu on. The d block's outer cores and the heavier p block's d shells are correlated, and other cores are frozen. On 14 small reactions of ours, the local approximation was 0.014 eV (0.6% of their mean size) from canonical CCSD(T) on average, and at most 0.04 eV (3%), and bound every complex a little too weakly.", "water": "With outer waters, a water molecule's chemical potential is the step from (H₂O)₁₂ to (H₂O)₁₃, by the means of about 16 searches of each. Without them, it's that of one molecule in the continuum, at 55.34 mol/L.", "electrons": "The electron is at the standard hydrogen electrode, with H₂ gas at 1 bar calculated in the same method.", "properties": "Charges, spins and Wiberg's bond orders are of ωB97M-V's orbitals in SMD, in intrinsic atomic orbitals that are built on the free atoms' Hartree–Fock orbitals. The frontier levels are that calculation's too, where the lowest empty one is often a diffuse state, and the dipole is about the centre of mass.", "tests": "Of 464 species that were searched again with twice the starts, 13 came out over 14 kJ/mol lower with outer waters, which is 2.5 powers of ten in a constant, and 13 as much higher. The largest fall was 25 kJ/mol. Of 925 searches of outer waters on ions that had several, 1 ended over 25 kJ/mol above their middle one, or the lower of two. Such a stray is left out, but wouldn't be noticed in a complex with a ligand, which nearly always has only one. In 189 reactions with no outer waters, ωB97M-V/def2-QZVPPD was 2.9 kJ/mol from the main method on average (4.2% of their free energies' mean size). In 189 reactions with no outer waters, ωB97M-V by Psi4 was 0.9 kJ/mol from the main method on average (1.3% of their free energies' mean size).", "runs": "The runs below include those on rival forms, whose warnings needn't apply to the forms that are used."}, "doubts": ["Some of these results are doubtful; see the notes after them."], "results": [{"model": "with 12 outer waters", "equation": "[Pd(OH)₂(H₂O)₄]²⁺ + 2 H⁺ + 2 e⁻ ⇌ [Pd(H₂O)₄]²⁺ + 2 H₂O", "known_error": "Against 76 potentials that were measured, or follow from measured constants, ωB97M-V's values with 12 outer waters were 0.20 V off on average (34% of their mean size), with a mean error of +0.12. The other methods' average misses were: PBE0-D3(BJ) 0.19, r²SCAN-D4 0.31, CCSD(T) 0.08 (on 12). Between like-charged cases that differ only in the ion or the ligand, the 104 changes were off by 35% of their measured mean size, and 96% of the 83 of 0.2 V or more had the right sign. Within one oxidation state, the 46 changes were off by 14% of their measured mean size, and 100% of the 35 of 0.2 V or more had the right sign. The check of ωB97M-V, whose marks were 0.3 V, 50% and 85%, was passed. For the 7 with this case's charges, the mean error was +0.11, with a standard deviation of 0.21. For the 47 with only water's ligands, the mean error was +0.14, with a standard deviation of 0.27. Too few have this ion to give an error for those.", "scatter": "Independent searches of one solute's outer waters scatter by about 6 kJ/mol, which here is a standard deviation of about 0.02 in the value.", "standard potential against the hydrogen electrode, in V": {"ωB97M-V": 1.72, "PBE0-D3(BJ)": 1.63, "r²SCAN-D4": 1.15, "CCSD(T)": 1.58}, "agreement": "The 4 methods agree in sign, and span 0.57, or 33% of ωB97M-V's value. They share the structures and the model of the water, whose errors aren't in that spread."}, {"model": "with no outer waters", "equation": "[Pd(OH)₂(H₂O)₄]²⁺ + 2 H⁺ + 2 e⁻ ⇌ [Pd(H₂O)₄]²⁺ + 2 H₂O", "known_error": "Against 76 potentials that were measured, or follow from measured constants, ωB97M-V's values with no outer waters were 0.47 V off on average (83% of their mean size), with a mean error of +0.43. The other methods' average misses were: PBE0-D3(BJ) 0.36, r²SCAN-D4 0.27, LC-ωPBE-D3(BJ) 0.44, CCSD(T) 0.29 (on 12). Between like-charged cases that differ only in the ion or the ligand, the 104 changes were off by 29% of their measured mean size, and 99% of the 83 of 0.2 V or more had the right sign. Within one oxidation state, the 46 changes were off by 18% of their measured mean size, and 100% of the 35 of 0.2 V or more had the right sign. The check of ωB97M-V, whose marks were 0.3 V, 50% and 85%, was missed. For the 7 with this case's charges, the mean error was +0.40, with a standard deviation of 0.06. For the 47 with only water's ligands, the mean error was +0.43, with a standard deviation of 0.37. Too few have this ion to give an error for those.", "standard potential against the hydrogen electrode, in V": {"ωB97M-V": 1.93, "PBE0-D3(BJ)": 1.81, "r²SCAN-D4": 1.33, "LC-ωPBE-D3(BJ)": 1.99, "CCSD(T)": 1.8}, "agreement": "The 5 methods agree in sign, and span 0.66, or 34% of ωB97M-V's value. They share the structures and the model of the water, whose errors aren't in that spread.", "in_another_continuum": {"ωB97M-V in C-PCM": 1.96}}], "change_per_unit_of_pH_V": -0.059, "free_energy's_parts_kJ_per_mol, with H₂ as the reductant": {"ωB97M-V energy in a vacuum": -345.6, "ωB97M-V SMD solvation": -27.3, "B3LYP-D4 nuclear motion, with spin and symmetry": -0.3, "total with no outer waters": -373.2, "ωB97M-V change to the model with outer waters": 41.5, "total with 12 outer waters": -331.7}, "species": [{"species": "[Pd(OH)₂(H₂O)₄]²⁺", "spin": "singlet", "spins_tried": ["singlet"], "coordination_number": 6, "shape": "octahedral", "opposite_each_other": ["H₂O and H₂O", "H₂O and OH", "H₂O and OH"], "bonds_to_the_centre": [{"donor": "OH", "B3LYP-D4_lengths_Å": [1.922, 1.926], "ωB97M-V_bond_orders": [0.67, 0.66]}, {"donor": "H₂O", "B3LYP-D4_lengths_Å": [2.009, 2.015, 2.101, 2.106], "ωB97M-V_bond_orders": [0.36, 0.36, 0.23, 0.23]}], "ωB97M-V_charges_e": {"Pd": 1.69, "H₂O, on average": 0.25, "OH, on average": -0.34}, "most_positive_proton": {"on": "O", "ωB97M-V_charge_e": 0.467, "B3LYP-D4_bond_length_Å": 0.979}, "ωB97M-V_levels_eV": {"highest filled": -11.614, "lowest empty": -2.454}, "ωB97M-V_dipole_D": 8.01, "ωB97M-V_SMD_solvation_energy_kJ_per_mol": -1015.0, "CCSD_T1_diagnostic": 0.0188, "B3LYP-D4_zero_point_energy_kJ_per_mol": 341.8, "symmetry_number": 2, "searched": {"relaxations by the learned potential": 264, "constitutions ranked by DFT": 6, "forms that DFT began to relax": 5}, "B3LYP-D4_harmonic_wavenumbers_cm⁻¹": "46 74 96 146 152 158 174 177 182 196 204 225 235 242 279 396 406 467 492 600 608 658 669 735 751 796 808 868 886 1044 1082 1570 1579 1583 1591 3624 3634 3684 3686 3698 3699 3704 3715 3759 3760", "B3LYP-D4_atoms_Å": "Pd 0.000 0.000 0.000; O -1.036 1.163 1.279; O -1.780 -1.066 -0.359; O -0.447 1.259 -1.387; O 1.621 0.951 0.405; O 1.021 -1.123 -1.317; O 0.427 -1.279 1.611; H -1.633 1.768 0.792; H 0.884 -2.082 -1.173; H 1.388 -1.333 1.777; H -0.054 0.912 -2.210; H 1.627 1.718 -0.200; H -2.151 -0.829 -1.230; H 1.981 -0.959 -1.209; H -0.423 1.739 1.780; H 0.133 -2.195 1.452; H -1.653 -2.033 -0.377", "its_clusters_with_outer_waters": [{"hydrogen_bonds_given_to_the_outer_waters": 10, "hydrogen_bonds_taken_from_them": 3, "ωB97M-V_charge_on_them_e": 0.8, "B3LYP-D4_bonds_to_the_centre_Å": {"OH": [1.942, 1.951], "H₂O": [1.998, 2.024, 2.076, 2.083]}, "ωB97M-V_chemical_potential_less_that_with_no_outer_waters_kJ_per_mol": -83.8}, {"hydrogen_bonds_given_to_the_outer_waters": 9, "hydrogen_bonds_taken_from_them": 4, "ωB97M-V_charge_on_them_e": 0.72, "B3LYP-D4_bonds_to_the_centre_Å": {"OH": [1.953, 1.956], "H₂O": [2.008, 2.008, 2.067, 2.088]}, "ωB97M-V_chemical_potential_less_that_with_no_outer_waters_kJ_per_mol": -74.1}, {"hydrogen_bonds_given_to_the_outer_waters": 9, "hydrogen_bonds_taken_from_them": 2, "ωB97M-V_charge_on_them_e": 0.8, "B3LYP-D4_bonds_to_the_centre_Å": {"OH": [1.942, 1.955], "H₂O": [2.0, 2.017, 2.069, 2.075]}, "ωB97M-V_chemical_potential_less_that_with_no_outer_waters_kJ_per_mol": -86.1}], "the_first_cluster's_B3LYP-D4_atoms_Å": "Pd 0.000 0.000 0.000; O -1.201 1.416 0.739; O -1.677 -1.207 -0.205; O -0.348 0.759 -1.754; O 1.556 1.159 0.202; O 1.180 -1.454 -0.769; O 0.273 -0.704 1.941; H -1.157 2.275 0.184; H 0.954 -2.387 -0.434; H 1.239 -0.856 2.185; H 0.005 0.127 -2.414; H 1.470 1.901 -0.441; H -1.710 -1.646 -1.113; H 2.147 -1.268 -0.509; H -0.914 1.684 1.686; H -0.196 -1.575 2.047; H -1.657 -1.937 0.470; O 2.799 -1.000 2.626; H 3.261 -1.008 1.755; H 3.032 -1.831 3.066; O -0.507 2.214 3.096; H 0.478 2.071 3.117; H -0.867 1.643 3.791; O 0.664 -3.897 -0.026; H 0.153 -4.359 -0.750; H 1.456 -4.430 0.143; O -1.103 3.608 -0.621; H -1.224 4.381 -0.048; H -0.171 3.661 -0.944; O 0.557 -1.326 -3.507; H 1.136 -1.601 -2.772; H 1.047 -1.488 -4.327; O 5.694 -0.687 -1.619; H 5.483 -0.511 -2.550; H 6.357 -0.016 -1.389; O 1.507 3.408 -1.450; H 1.623 3.258 -2.402; H 2.152 4.095 -1.219; O 2.154 1.850 2.751; H 1.954 1.664 1.798; H 2.472 0.987 3.072; O -0.922 -4.927 -1.908; H -0.495 -5.339 -2.674; H -1.289 -4.073 -2.241; O -1.746 -2.388 -2.562; H -0.979 -2.017 -3.066; H -2.538 -2.198 -3.089; O -1.114 -2.960 1.738; H -0.483 -3.536 1.239; H -1.615 -3.519 2.351; O 3.512 -0.672 0.013; H 3.083 0.216 0.013; H 4.298 -0.635 -0.586"}, {"species": "[Pd(H₂O)₄]²⁺", "spin": "singlet", "spins_tried": ["singlet"], "coordination_number": 4, "shape": "square planar", "bonds_to_the_centre": [{"donor": "H₂O", "B3LYP-D4_lengths_Å": [2.037, 2.037, 2.039, 2.039], "ωB97M-V_bond_orders": [0.34, 0.34, 0.33, 0.33]}], "ωB97M-V_charges_e": {"Pd": 1.11, "H₂O, on average": 0.22}, "most_positive_proton": {"on": "O", "ωB97M-V_charge_e": 0.457, "B3LYP-D4_bond_length_Å": 0.976}, "ωB97M-V_levels_eV": {"highest filled": -11.048, "lowest empty": -1.159}, "ωB97M-V_dipole_D": 3.67, "ωB97M-V_SMD_solvation_energy_kJ_per_mol": -980.7, "CCSD_T1_diagnostic": 0.0158, "B3LYP-D4_zero_point_energy_kJ_per_mol": 270.7, "B3LYP-D4_symmetric_stretch_of_the_bonds_to_the_centre_cm⁻¹": 446, "symmetry_number": 8, "searched": {"relaxations by the learned potential": 264, "constitutions ranked by DFT": 4, "forms that DFT began to relax": 5}, "B3LYP-D4_harmonic_wavenumbers_cm⁻¹": "65 96 131 144 178 185 196 202 210 402 446 464 468 648 651 656 684 805 810 820 833 1581 1591 1597 1601 3684 3687 3688 3696 3755 3757 3757 3761", "B3LYP-D4_atoms_Å": "Pd 0.000 0.000 0.000; O 1.426 -0.670 -1.292; O -0.875 -1.841 -0.049; O -1.491 0.610 1.250; O 0.838 1.851 0.147; H 1.674 1.841 0.651; H -1.813 -1.808 -0.316; H -1.649 -0.014 1.983; H 2.332 -0.500 -0.972; H 1.370 -0.239 -2.167; H -0.439 -2.450 -0.674; H -1.306 1.473 1.666; H 1.059 2.231 -0.724", "its_clusters_with_outer_waters": [{"hydrogen_bonds_given_to_the_outer_waters": 8, "hydrogen_bonds_taken_from_them": 2, "ωB97M-V_charge_on_them_e": 0.71, "B3LYP-D4_bonds_to_the_centre_Å": {"H₂O": [2.032, 2.036, 2.036, 2.044]}, "ωB97M-V_chemical_potential_less_that_with_no_outer_waters_kJ_per_mol": -66.3}, {"hydrogen_bonds_given_to_the_outer_waters": 8, "hydrogen_bonds_taken_from_them": 2, "ωB97M-V_charge_on_them_e": 0.65, "B3LYP-D4_bonds_to_the_centre_Å": {"H₂O": [2.03, 2.038, 2.04, 2.048]}, "ωB97M-V_chemical_potential_less_that_with_no_outer_waters_kJ_per_mol": -47.0}, {"hydrogen_bonds_given_to_the_outer_waters": 8, "hydrogen_bonds_taken_from_them": 2, "ωB97M-V_charge_on_them_e": 0.74, "B3LYP-D4_bonds_to_the_centre_Å": {"H₂O": [2.034, 2.034, 2.035, 2.043]}, "ωB97M-V_chemical_potential_less_that_with_no_outer_waters_kJ_per_mol": -60.4}], "the_first_cluster's_B3LYP-D4_atoms_Å": "Pd 0.000 0.000 0.000; O 0.948 -0.390 -1.768; O -1.469 -1.339 -0.444; O -0.935 0.261 1.786; O 1.416 1.367 0.524; H 2.189 0.870 0.927; H -2.355 -0.879 -0.365; H -0.222 0.246 2.494; H 1.925 -0.562 -1.592; H 0.868 0.403 -2.377; H -1.385 -1.690 -1.376; H -1.341 1.181 1.832; H 1.769 1.900 -0.265; O -1.835 2.738 2.006; H -0.942 3.081 2.253; H -2.039 3.152 1.153; O -0.862 -2.238 -2.871; H -1.357 -1.868 -3.619; H -0.063 -1.677 -2.791; O 3.261 -0.208 1.557; H 3.459 -0.609 0.677; H 4.095 0.184 1.858; O 1.998 5.358 -0.566; H 2.431 6.048 -1.093; H 1.072 5.642 -0.507; O 0.459 1.764 -3.214; H 0.488 1.736 -4.182; H -0.495 1.870 -2.957; O 2.278 2.794 -1.462; H 2.166 3.746 -1.216; H 1.638 2.596 -2.184; O -2.102 1.900 -2.331; H -2.290 2.702 -1.817; H -2.260 1.170 -1.709; O 4.651 1.476 -1.772; H 4.981 1.570 -2.679; H 3.843 2.045 -1.727; O 1.080 0.332 3.537; H 1.160 1.306 3.520; H 1.830 0.020 2.994; O -3.768 -0.055 -0.080; H -3.625 0.757 0.432; H -4.283 0.223 -0.853; O 3.469 -0.844 -1.120; H 3.991 -0.051 -1.425; H 3.892 -1.620 -1.519; O 0.811 3.075 2.639; H 1.345 3.883 2.674; H 1.091 2.601 1.825"}], "notes_on_the_results": {"doubts": ["[Pd(OH)₂(H₂O)₄]²⁺: In a cluster with outer waters: It has an imaginary wavenumber of 110i cm⁻¹, which was counted as real, so it may not be a minimum.", "[Pd(H₂O)₄]²⁺: In a cluster with outer waters: It has an imaginary wavenumber of 133i cm⁻¹, which was counted as real, so it may not be a minimum."]}, "run_times": ["a search by a learned potential (OrbMol-v2, with a cheap continuum), with single points by B3LYP-D4 in C-PCM water in PySCF, 3 runs (3 to 17 atoms): 18 to 136 s each on 8 vCPUs (AMD EPYC).", "relaxation of the likeliest forms by B3LYP-D4 in C-PCM water, in PySCF (17 atoms): 626 s on 8 vCPUs (AMD EPYC).", "a search by a learned potential (OrbMol-v2, with a cheap continuum), with single points and forces by B3LYP-D4 in C-PCM water in PySCF, 2 runs (13 to 17 atoms): 104 to 133 s each on 8 vCPUs (AMD EPYC).", "relaxation of the likeliest forms by B3LYP-D4 in C-PCM water, in PySCF, 2 runs (3 to 13 atoms): 17 to 424 s each on 4 vCPUs (AMD EPYC).", "vibrations by B3LYP-D4 in C-PCM water, in PySCF, 3 runs (2 to 13 atoms): 5 to 297 s each on 4 vCPUs (AMD EPYC).", "def2-TZVPD single points in PySCF, in four functionals in SMD water, and in ωB97M-V also in C-PCM and a vacuum, 7 runs (2 to 17 atoms): 5 to 463 s each on 4 vCPUs (AMD EPYC, Intel Xeon).", "vibrations by B3LYP-D4 in C-PCM water, in PySCF (17 atoms): 218 s on 16 vCPUs (AMD EPYC).", "a search of outer waters by a learned potential (OrbMol-v2, with a cheap continuum), 6 runs (49 to 53 atoms): 503 to 1,163 s each on 32 vCPUs (AMD EPYC, Intel Xeon).", "relaxation with outer waters by B3LYP-D4 in C-PCM water, in PySCF, 6 runs (49 to 53 atoms): 609 to 1,097 s each on 16 vCPUs (AMD EPYC, Intel Xeon).", "vibrations with outer waters by B3LYP-D4 in C-PCM water, in PySCF, 12 runs (49 to 53 atoms): 1,059 to 2,092 s each on 32 vCPUs (AMD EPYC, Intel Xeon).", "def2-TZVPD single points in PySCF, in three functionals in SMD water, 6 runs (49 to 53 atoms): 894 to 2,774 s each on 16 vCPUs (AMD EPYC, Intel Xeon).", "relaxation by B3LYP-D4 in C-PCM water, in PySCF (2 atoms): 17 s on 4 vCPUs (AMD EPYC)."]}